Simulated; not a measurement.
{"film": "amorphous In–Ga–Zn oxide (In:Ga:Zn = 1:2:1)", "defect": "one added H", "method": "Plane-wave PAW DFT in VASP 6.6.1, with the potentials In_d, Ga_d_GW, Zn, O and H, at 450 eV, in a periodic amorphous cell of about 72 metal atoms, made self-consistent at the one k-point (¼, ¼, ¼). Each run begins with a rough one in PBEsol, which in a charged cell gives a BRMIX warning, as it starts from neutral atoms. Every run is a single point at a structure that r²SCAN relaxed in our DFT code, in a cell that a learned potential had quenched. A defect's structure is a minimum from a search about one site. It needn't be the lowest there, nor its charge the stable one. The cell has one defect for about 100 O, and a uniform background cancels any charge. Its O are matched to the perfect film's by the least movement, which also names any vacant site, and a distance from the defect is from the nearest of that site and its H. r²SCAN and LAK are meta-GGAs, and HSE06 is a screened hybrid. A shift is a core electron's binding energy, as XPS sees it, less its element's mean in the perfect cell. An initial-state shift has no hole, and is that of the depth of r²SCAN's 1s level, for the metals too. A shift with the hole comes from the cost in total energy of taking an electron from one atom's O 1s, In 3d, Ga 2p or Zn 2p shell and out of the cell, while the valence electrons relax, without spin, and the atoms and the other core electrons are held. That cost less the 1s level's depth is set against its mean over eight O, or two atoms of that metal, drawn at random from the perfect cell, and the difference is added to the initial-state shift. A defect's cell is aligned with the perfect one on the levels of the half of the atoms that lie furthest from the defect. The atoms described are any hydroxyl's O, the nearest metal to any H on metal and, where electrons are trapped, the nearby metal or pair of metals whose spheres gain most s electrons in r²SCAN. Beside an H, those must also match the metals that hold the electrons in our DFT code. If that leaves no O or no metal, the most changed one is added, which is that within 4 Å whose 1s level the defect moves most, up or down. In, Ga and Zn count as bonded to O within 2.65, 2.35 and 2.5 Å, and to H within 2.45, 2.2 and 2.25, and H to O within 1.3.", "film's_making": "The film is modelled by 8 cubic, periodic and stoichiometric cells of 171 atoms, with no surface and no hydrogen of their own. A learned potential cooled each from a melt, at 10 K/ps from 1,900 to 700 K, at no pressure. r²SCAN relaxed the cells to zero pressure, though a cube keeps a shear stress of about 1 GPa, and aged them: it put a vacancy (neutral, and +2) or a proton at each O, or a hydride beside each metal atom, relaxed, undid that and relaxed again, and kept any form that was over 0.04 eV lower with no O–O or metal–metal bond. A wider search can still find lower ones. A sputtered or ALD film isn't made so, and its structure may differ.", "known_errors": "An initial-state shift can have the wrong sign beside a defect: in our first 450 or so defects, r²SCAN's hole added 0.4 to 1.0 eV at a hydroxyl, and took 0.3 to 1.0 eV from a metal with trapped electrons, 0.2 ± 0.1 from a hydride's metal and 0.1 ± 0.2 from an O beside a vacancy. Beside a charged defect that was alone, with no free carriers, the shifts would be roughly 0.2 eV higher for each positive charge and lower for each negative one, which can be 100% of them, and that isn't added. The few drawn atoms leave the zero of the shifts with a hole unsure by about 0.04 eV, or 8% of a shift of 0.5 eV. In five defects' cells, a cutoff of 600 eV or four k-points moved r²SCAN's shifts by at most 0.01 eV, or 2% of their mean size. Between gases, such shifts were within about 5% of those of PySCF with all electrons, though each metal had only two or three gases. No larger cell was tried, and no second code has repeated a film.", "lab_check": "Against hydroxyls' measured O 1s shifts in eight crystalline hydroxides and oxyhydroxides, r²SCAN's were 14% (0.16 eV) off on average, mostly too small, which passes our bar of 25%. LAK's and HSE06's were 12% off. In amorphous InGaZnO₄, ZnGa₂O₄ and ZnAl₂O₄, seven separations of O 1s from a metal's line, less the same in that metal's own oxide, were 92% (0.23 eV) off in r²SCAN, which misses that bar, though the sources themselves scatter by 0.1 to 0.3 eV. The shifts of metal–metal bonds in GaSe and InSe had the right sign and were 33% too small, but are too few for a test. No shift at a vacancy or a hydride was checked.", "series": "XPS shifts: added H atoms in amorphous In–Ga–Zn oxide (In:Ga:Zn = 1:2:1)", "cell": {"name": "cell 3, site 150", "atoms_with_no_defect": "In18 Ga36 Zn18 O99", "side_Å": 12.83, "film's_density_g/cm³": 5.66}, "charge": "−1", "hydrogen_is": "a hydroxyl", "atoms_within_4_Å_of_the_defect_or_described_below,_by_their_numbers_in_this_cell,_xyz_in_Å": "H 171: 0.00 0.00 0.00; O 148: 0.58 -0.02 0.78; O 153: -1.44 0.25 -1.09; Ga 53: -1.86 1.69 0.09; Ga 21: 0.41 1.27 2.21; Zn 71: 1.34 1.67 -1.56; In 1: 2.77 0.24 0.03; O 100: -1.40 1.58 1.86; Ga 33: -2.61 -1.06 -0.36; O 150: -0.32 2.73 -0.78; O 163: -2.03 -2.25 0.88; O 124: -0.34 -2.67 -1.73; Zn 67: -0.41 -3.22 0.23; O 102: 1.54 -0.01 3.04; O 167: 0.61 1.04 -3.26; O 155: 0.33 -2.79 2.07; In 9: -1.41 0.42 -3.20; O 88: -3.47 0.34 0.48; Ga 35: 1.76 -1.78 2.55; O 95: 1.08 2.97 1.79; O 109: 3.03 -1.60 1.24; In 12: -1.36 -2.13 3.03", "about_this_form": ["In r²SCAN this form's highest filled level lies over the conduction edge or within 0.3 eV of it, so in a larger cell the band may take its electrons.", "Its H is bonded as at charge +1, and metals nearby trap the two further electrons. Except in Ga-rich films with no In, such forms nearly always lie over their site's form at +1 in HSE06, even with the Fermi level at the conduction edge."], "atoms": [{"line": "O 1s of atom 148", "is": "a hydroxyl's O", "neighbours_(and_how_many_O_each_metal_has)": "Ga at 1.93 Å (5 O), In at 2.33 Å (4 O); H at 0.975 Å", "from_the_defect_Å": 0.98, "in_the_perfect_film": "Ga at 1.87 Å (4 O), Zn at 1.93 Å (4 O), In at 2.03 Å (5 O)", "moved_from_there_Å": 1.15, "initial-state_shift_in_r²SCAN_eV": -0.35, "of_which_the_change_from_the_perfect_film_eV": -0.05, "shift_with_the_hole_eV": {"r²SCAN": -0.06, "LAK": 0.05, "HSE06": -0.14}}, {"line": "In 3d of atom 1", "is": "a metal with a share of the trapped electrons", "neighbours": "O at 2.14, 2.21, 2.33 and 2.42 Å; nearest metal Zn at 2.57 Å", "from_the_defect_Å": 2.78, "in_the_perfect_film": "O at 2.03, 2.06, 2.13, 2.13 and 2.24 Å; nearest metal Ga at 3.05 Å", "moved_from_there_Å": 0.54, "s_electrons_gained_in_r²SCAN": 0.19, "initial-state_shift_in_r²SCAN_eV": -0.18, "of_which_the_change_from_the_perfect_film_eV": -0.18, "shift_with_the_hole_eV": {"r²SCAN": -0.84, "LAK": -0.84, "HSE06": -0.99}}, {"line": "Zn 2p of atom 71", "is": "a metal with a share of the trapped electrons", "neighbours": "O at 1.94, 1.96 and 2.12 Å; nearest metal In at 2.57 Å", "from_the_defect_Å": 2.65, "in_the_perfect_film": "O at 1.93, 1.94, 1.95 and 2.03 Å; nearest metal Ga at 3.10 Å", "moved_from_there_Å": 0.25, "s_electrons_gained_in_r²SCAN": 0.06, "initial-state_shift_in_r²SCAN_eV": 0.16, "of_which_the_change_from_the_perfect_film_eV": 0.58, "shift_with_the_hole_eV": {"r²SCAN": -0.6, "LAK": -0.66, "HSE06": -0.72}}], "other_atoms_within_4_Å": {"columns": "the atom (and its neighbours), its distance from the defect in Å, its initial-state shift in r²SCAN, and the change in that from the perfect film, in eV", "rows": ["O 153 (InGa2) 1.82 0.09 0.22", "Ga 53 (5 O) 2.51 -0.01 0.07", "Ga 21 (5 O, was 4 O) 2.58 -0.13 0.05", "O 100 (InGa2) 2.81 -0.34 -0.20", "Ga 33 (4 O) 2.83 -0.26 0.03", "O 150 (InGa2Zn) 2.86 0.35 0.01", "O 163 (InGaZn) 3.16 -0.55 0.00", "O 124 (Ga2Zn) 3.19 -0.15 -0.03", "Zn 67 (4 O) 3.25 -0.19 -0.02", "O 102 (InGa2) 3.41 -0.29 -0.19", "O 167 (InGaZn2) 3.47 -0.32 -0.05", "O 155 (InGaZn) 3.49 -0.26 -0.11", "In 9 (5 O) 3.52 0.05 0.11", "O 88 (InGa2, was InGa3) 3.52 -0.42 -0.10", "Ga 35 (4 O) 3.57 -0.31 -0.08", "O 95 (InGa2) 3.64 0.15 -0.04", "O 109 (InGa2) 3.64 0.03 -0.26", "In 12 (5 O) 3.95 0.04 0.01"]}, "initial-state_shifts_in_r²SCAN_of_the_cell's_98_O_other_than_a_hydroxyl's": {"mean_change_from_the_perfect_film_of_the_11_within_4_Å_eV": -0.07, "greatest_eV": {"here": 0.88, "at_the_same_sites_in_the_perfect_film": 0.86}, "number_over_+0.8_eV": {"here": 1, "at_the_same_sites_in_the_perfect_film": 1}}, "rough_addition_to_the_shifts_beside_the_defect_if_it_were_alone,_with_no_background_or_free_carriers,_as_a_point_charge_in_the_film's_calculated_static_permittivity_eV": -0.22, "mean_seconds_for_one_hole_on_16_vCPUs,_with_the_last_two_starting_from_r²SCAN's_orbitals": {"the start in PBEsol": 282, "r²SCAN": 538, "LAK": 536, "HSE06": 3349}, "run_times": ["r²SCAN ground state, with core levels and field gradients, in VASP, 2 runs (171 to 172 atoms): 777 to 829 s each on 16 vCPUs (Intel Xeon).", "single points with a core hole in r²SCAN, then LAK, then HSE06, in VASP, 3 runs (172 atoms): 4,452 to 5,165 s each on 16 vCPUs (AMD EPYC, Intel Xeon).", "LAK ground state, with core levels and field gradients, in VASP (172 atoms): 635 s on 16 vCPUs (AMD EPYC).", "HSE06 ground state, with core levels and field gradients, in VASP (172 atoms): 3,686 s on 16 vCPUs (AMD EPYC)."]}